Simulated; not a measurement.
{"formula": "La4MgGa2", "space_group": "R-3m", "property": "optical response and colour of a metal", "method": {"name": "r²SCAN", "program": "dft", "known_error": "In our tests on 21 metals, its reflectance near 633 nm missed the measured one by 4 percentage points in the median, but by 19 to 28 in copper, TiN and AuAl₂, and in an earlier test by 38 in VN."}, "notes": ["The spectrum is that of independent particles, without local fields or spin–orbit coupling. The free electrons' damping isn't calculated, but taken as 0.1 eV. The transitions between bands are smeared by 0.1 eV, and their lifetimes, which would smooth peaks and dips, are left out.", "A reflectance is a flat surface's at normal incidence, and the colour is that of its mirror reflection in daylight. They and ε are means over polarisations. The film is free-standing and has that mean ε, and the sunlight is AM1.5G. The sphere is far smaller than the wavelength, and a value for a range is a mean over photon energy. The dip is the lowest clear local minimum from 390 to 750 nm, and its place is only rough.", "r²SCAN misplaces the f levels of La, so the transitions from or to them are unreliable.", "The lowest plasmon is taken as the first energy at which ε₁ rises through zero with an ε₂ under 2, or under 5 if that zero is sharp. The strongest peak of energy loss can lie far higher. Over 8 eV ε₁ often grazes zero, so the plasmon can be many eV wide, and another zero could have counted. Its energy hasn't been tested against measurement."], "values": {"unscreened_plasma_energy_of_free_electrons_eV": 2.66, "polarisation_of_plasmon_and_onset": "none, as they are those of the mean ε", "lowest_plasmon_eV": 11.41, "interband_onset_eV": null, "reflectance_percent": {"450 nm": 62, "550 nm": 56, "633 nm": 52, "650 nm": 53}, "permittivity_at_633_nm": {"ε1": 1.4, "ε2": 19}, "dip_in_reflectance": {"wavelength_nm": 630, "reflectance_percent": 52}, "interband_ε2": {"0.5 eV": 38, "0.75 eV": 43, "1 eV": 33, "1.25 eV": 29, "1.5 eV": 28, "2 eV": 20, "3 eV": 12, "5 eV": 5.5}, "colour_CIELAB": {"L*": 79, "a*": 0, "b*": -5, "C*": 5}, "sunlight_absorbed_by_an_opaque_piece_percent": 42, "daylight_through_a_10_nm_film_percent": 21, "width_of_hyperbolic_range_eV": 0.0, "absorption_of_a_small_sphere_in_water_um2_per_um3": {"400 to 700 nm": 14, "700 to 1350 nm": 4.9}, "mean_interband_ε2_from_800_to_2500_nm": 34}, "structure": {"cell": {"a": 5.312, "c": 25.687}, "sites": [["La", "6c", 0, 0, 0.1348], ["La", "6c", 0, 0, 0.3862], ["Mg", "3a", 0, 0, 0], ["Ga", "6c", 0, 0, 0.2578]], "relaxed_in": "r²SCAN", "starting_structure": "a calculated one from the Alexandria database"}, "ground_state": {"method": "r²SCAN", "program": "dft", "energy_above_hull_meV_per_atom": 63, "magnetic_order": "none"}, "notes_on_the_results": {"notes": ["The free electrons' plasma energy is 2.66 eV (2.7 across c and 2.6 along c). The mean ε₁ first rises through zero at 0.49 eV, but with an ε₂ of 44 that is too damped to count as a plasmon. The lowest zero that is sharp, or has little loss, is the plasmon at 11.41 eV.", "The mean ε₂ of the transitions between bands is already over 1 at 0.3 eV, the lowest energy that is looked at, so no onset is given. A clear window, in which it stays under 1 just above the plasmon, is looked for only where the plasmon lies under 5 eV.", "At 633 nm, by axis, ε is 2.2 + 19i across c and −0.32 + 20i along c. Depending on the polarisation, it reflects 51% across c and 54% along c, a contrast of 3 points.", "The absorption of a small sphere of it in water has no strong, clear peak between 0.5 and 5 eV, but rises to 92 μm² per μm³ by 5 eV. The sphere's plasmon needs ε₁ near −3.5 and a small ε₂.", "From 1.89 eV to 2.25 eV, ε₁ is negative for one polarisation and positive for another, and that is the widest of several such stretches. But to count as hyperbolic it has to be larger in size than ε₂ in both, and no such range is 0.05 eV wide. Within that stretch it comes nearest at 2.17 eV, where ε is 2.0 + 23i across c and −1.9 + 20i along c."]}, "run_times": {"this_property": ["r²SCAN single point with independent-particle optics (7 atoms, 256 k-points, 147 bands, k·p interpolation between the k-points): 54 s on 4 vCPUs (AMD EPYC)."]}}